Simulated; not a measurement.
{"formula": "NaAuPo", "space_group": "Pnma", "property": "Bader charges", "method": {"name": "r²SCAN+rVV10, with Bader's analysis of the density", "program": "our DFT code", "known_error": "In our tests on over 100 crystals, our DFT code's and VASP's mean charges of an element differed by 0.01 e in the median, and by about 0.3 e at most, in perchlorates, where our DFT code's match a calculation with all the electrons."}, "notes": ["A Bader charge is not an oxidation state: in a salt it's usually smaller, and in an alloy it also counts how the atoms share the space.", "Our own script averages the atoms' charges, and gives any maximum of the density on a bond between two like atoms of a non-metal or metalloid to those atoms.", "The values leave out spin–orbit coupling.", "The remaining notes are on the crystal's structure and ground state.", "Nearly all the compounds of Po from which the hull is built are copies of like elements' compounds, so a missing competing phase is likelier than usual.", "The ground state's two gaps alone don't show whether spin–orbit coupling has inverted the bands.", "Without spin–orbit coupling, the gap in r²SCAN+rVV10 of a compound of Pb, Bi or Po can be far wider than the real one, as it is in PbTe and Bi₂Te₃.", "With spin–orbit coupling a gap in r²SCAN+rVV10 is usually too narrow, unless the bands are inverted, so it needn't be nearer the real one than the gap without."], "values": {"mean_charges_e": {"Na": 0.83, "Au": -0.43, "Po": -0.4}, "mean_basin_volumes_Å3": {"Na": 9.9, "Au": 31.4, "Po": 47.6}}, "structure": {"cell": {"a": 11.466, "b": 5.872, "c": 5.282}, "sites": [["Na", "4c", 0.0985, 0.25, 0.4835], ["Au", "4a", 0, 0, 0], ["Po", "4c", 0.3414, 0.25, 0.7701]], "relaxed_in": "r²SCAN+rVV10", "starting_structure": "a guess, made by putting other elements into another crystal's structure, with its cell estimated from like compounds, by learned potentials and a fit to DFT's volumes"}, "ground_state": {"method": "r²SCAN+rVV10", "program": "our DFT code", "energy_above_hull_meV_per_atom": 56, "magnetic_order": "none"}, "run_times": {"this_property": ["Our DFT code, r²SCAN+rVV10 single point with Bader charges (12 atoms, 120 k-points): 63 s on 4 vCPUs (Intel Xeon)."]}}